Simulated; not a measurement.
{"series": "surface segregation, as the face changes (dopant: Bi; crystal: Si; cover: Cl)", "what_changes": "the face", "about": "These values are gathered from the members' own records, and the series may have further members that aren't given here. A pair of members is compared in the methods that have both. The methods disagree on it if two put it in opposite orders, each by more than any stated margin, and it's otherwise too close to tell if one is within that margin. Signs are counted likewise. A percentage is null where the mean size is within the margin. Agreement between methods doesn't show that they're right.", "quantities": [{"quantity": "the segregation energy from a deep layer to the lowest site in the outermost layer of the atoms that it replaces, with any cover left in place, in eV", "methods_and_checks": ["Plane-wave PAW DFT on slabs in the DFT code, with no zero-point terms. The structures were relaxed with r²SCAN+rVV10, and any other method is a single point on those. This sort of step missed our check against measurements. Against 6 measured segregation enthalpies on Si(001) and Ge(001), r²SCAN+rVV10 was off by 0.29 eV on average (53% of their mean size), and too low in 4. On the same structures the error was 0.30 eV (53%) in HSE06-D3(BJ), 0.26 eV (47%) in rev-vdW-DF2, 0.28 eV (51%) in RPBE. Of 9 differences over 0.3 eV between those cases, r²SCAN+rVV10 had the right sign in 8, and was off by 0.39 eV (72%) on average. The references are all one laboratory's, from growth that may not have reached equilibrium, and no compound was checked. RPBE has no dispersion term, so can put a state that dispersion binds, as it does a large adsorbed molecule, far too high. The methods' agreement is therefore also counted without it. "], "members": [{"member": "(001)-2×1", "note": "The program warned of one of its states in HSE06-D3(BJ).", "r²SCAN+rVV10": -0.19, "HSE06-D3(BJ)": -0.07, "rev-vdW-DF2": -0.27, "RPBE": -0.36}, {"member": "(110)", "note": "On a finer k-mesh, r²SCAN+rVV10 gives -0.14 eV. The program warned of one of its states in HSE06-D3(BJ).", "r²SCAN+rVV10": -0.22, "HSE06-D3(BJ)": -0.04, "rev-vdW-DF2": -0.32, "RPBE": -0.41}], "agreement": {"margin": 0.03, "all methods but RPBE": {"on_each_member's_sign": {"agree": 2, "disagree": 0}, "on_each_pair's_order": {"agree": 0, "disagree": 0, "too_close_to_tell": 1}}, "all methods": {"on_each_member's_sign": {"agree": 2, "disagree": 0}, "on_each_pair's_order": {"agree": 0, "disagree": 0, "too_close_to_tell": 1}}, "HSE06-D3(BJ) against r²SCAN+rVV10": {"on_each_member's_sign": {"agree": 2, "disagree": 0}, "on_each_pair's_order": {"agree": 0, "disagree": 0, "too_close_to_tell": 1}, "mean_difference": 0.15, "mean_absolute_difference_as_percent_of_the_mean_size": 73.2, "mean_absolute_difference_in_changes_between_members_as_percent_of_their_mean_size": null}, "rev-vdW-DF2 against r²SCAN+rVV10": {"on_each_member's_sign": {"agree": 2, "disagree": 0}, "on_each_pair's_order": {"agree": 0, "disagree": 0, "too_close_to_tell": 1}, "mean_difference": -0.09, "mean_absolute_difference_as_percent_of_the_mean_size": 43.9, "mean_absolute_difference_in_changes_between_members_as_percent_of_their_mean_size": null}, "RPBE against r²SCAN+rVV10": {"on_each_member's_sign": {"agree": 2, "disagree": 0}, "on_each_pair's_order": {"agree": 0, "disagree": 0, "too_close_to_tell": 1}, "mean_difference": -0.18, "mean_absolute_difference_as_percent_of_the_mean_size": 87.8, "mean_absolute_difference_in_changes_between_members_as_percent_of_their_mean_size": null}}}, {"quantity": "the segregation energy from a deep layer to the lowest site in the second outermost layer of the atoms that it replaces, with any cover left in place, in eV", "methods_and_checks": ["Plane-wave PAW DFT on slabs in the DFT code, with no zero-point terms. The structures were relaxed with r²SCAN+rVV10, and any other method is a single point on those. This sort of step missed our check against measurements. Against 6 measured segregation enthalpies on Si(001) and Ge(001), r²SCAN+rVV10 was off by 0.29 eV on average (53% of their mean size), and too low in 4. On the same structures the error was 0.30 eV (53%) in HSE06-D3(BJ), 0.26 eV (47%) in rev-vdW-DF2, 0.28 eV (51%) in RPBE. Of 9 differences over 0.3 eV between those cases, r²SCAN+rVV10 had the right sign in 8, and was off by 0.39 eV (72%) on average. The references are all one laboratory's, from growth that may not have reached equilibrium, and no compound was checked. RPBE has no dispersion term, so can put a state that dispersion binds, as it does a large adsorbed molecule, far too high. The methods' agreement is therefore also counted without it. "], "members": [{"member": "(001)-2×1", "note": "The program warned of one of its states in HSE06-D3(BJ).", "r²SCAN+rVV10": -0.27, "HSE06-D3(BJ)": -0.21, "rev-vdW-DF2": -0.26, "RPBE": -0.2}, {"member": "(110)", "note": "On a finer k-mesh, r²SCAN+rVV10 gives 0.03 eV. The program warned of one of its states in HSE06-D3(BJ).", "r²SCAN+rVV10": -0.05, "HSE06-D3(BJ)": 0.11, "rev-vdW-DF2": -0.12, "RPBE": -0.16}], "agreement": {"margin": 0.03, "all methods but RPBE": {"on_each_member's_sign": {"agree": 1, "disagree": 1}, "on_each_pair's_order": {"agree": 1, "disagree": 0}}, "all methods": {"on_each_member's_sign": {"agree": 1, "disagree": 1}, "on_each_pair's_order": {"agree": 1, "disagree": 0}}, "HSE06-D3(BJ) against r²SCAN+rVV10": {"on_each_member's_sign": {"agree": 1, "disagree": 1}, "on_each_pair's_order": {"agree": 1, "disagree": 0}, "mean_difference": 0.11, "mean_absolute_difference_as_percent_of_the_mean_size": 68.8, "mean_absolute_difference_in_changes_between_members_as_percent_of_their_mean_size": 45.5}, "rev-vdW-DF2 against r²SCAN+rVV10": {"on_each_member's_sign": {"agree": 2, "disagree": 0}, "on_each_pair's_order": {"agree": 1, "disagree": 0}, "mean_difference": -0.03, "mean_absolute_difference_as_percent_of_the_mean_size": 25.0, "mean_absolute_difference_in_changes_between_members_as_percent_of_their_mean_size": 36.4}, "RPBE against r²SCAN+rVV10": {"on_each_member's_sign": {"agree": 2, "disagree": 0}, "on_each_pair's_order": {"agree": 1, "disagree": 0}, "mean_difference": -0.02, "mean_absolute_difference_as_percent_of_the_mean_size": 56.2, "mean_absolute_difference_in_changes_between_members_as_percent_of_their_mean_size": 81.8}}}, {"quantity": "the segregation energy from a deep layer to a bare top site, whose covering atom goes to the gas as half a molecule, in eV", "methods_and_checks": ["Plane-wave PAW DFT on slabs in the DFT code, with no zero-point terms. The structures were relaxed with r²SCAN+rVV10, and any other method is a single point on those. This sort of step missed our check against measurements. Against 6 measured segregation enthalpies on Si(001) and Ge(001), r²SCAN+rVV10 was off by 0.29 eV on average (53% of their mean size), and too low in 4. On the same structures the error was 0.30 eV (53%) in HSE06-D3(BJ), 0.26 eV (47%) in rev-vdW-DF2, 0.28 eV (51%) in RPBE. Of 9 differences over 0.3 eV between those cases, r²SCAN+rVV10 had the right sign in 8, and was off by 0.39 eV (72%) on average. The references are all one laboratory's, from growth that may not have reached equilibrium, and no compound was checked. RPBE has no dispersion term, so can put a state that dispersion binds, as it does a large adsorbed molecule, far too high. The methods' agreement is therefore also counted without it. "], "members": [{"member": "(001)-2×1", "note": "The program warned of one of its states in HSE06-D3(BJ).", "r²SCAN+rVV10": -0.1, "HSE06-D3(BJ)": -0.09, "rev-vdW-DF2": -0.22, "RPBE": -0.5}, {"member": "(110)", "note": "On a finer k-mesh, r²SCAN+rVV10 gives -0.03 eV. The program warned of one of its states in HSE06-D3(BJ).", "r²SCAN+rVV10": -0.11, "HSE06-D3(BJ)": -0.11, "rev-vdW-DF2": -0.26, "RPBE": -0.73}], "agreement": {"margin": 0.03, "all methods but RPBE": {"on_each_member's_sign": {"agree": 2, "disagree": 0}, "on_each_pair's_order": {"agree": 0, "disagree": 0, "too_close_to_tell": 1}}, "all methods": {"on_each_member's_sign": {"agree": 2, "disagree": 0}, "on_each_pair's_order": {"agree": 0, "disagree": 0, "too_close_to_tell": 1}}, "HSE06-D3(BJ) against r²SCAN+rVV10": {"on_each_member's_sign": {"agree": 2, "disagree": 0}, "on_each_pair's_order": {"agree": 0, "disagree": 0, "too_close_to_tell": 1}, "mean_difference": 0.005, "mean_absolute_difference_as_percent_of_the_mean_size": 4.8, "mean_absolute_difference_in_changes_between_members_as_percent_of_their_mean_size": null}, "rev-vdW-DF2 against r²SCAN+rVV10": {"on_each_member's_sign": {"agree": 2, "disagree": 0}, "on_each_pair's_order": {"agree": 0, "disagree": 0, "too_close_to_tell": 1}, "mean_difference": -0.135, "mean_absolute_difference_as_percent_of_the_mean_size": 128.6, "mean_absolute_difference_in_changes_between_members_as_percent_of_their_mean_size": null}, "RPBE against r²SCAN+rVV10": {"on_each_member's_sign": {"agree": 2, "disagree": 0}, "on_each_pair's_order": {"agree": 0, "disagree": 0, "too_close_to_tell": 1}, "mean_difference": -0.51, "mean_absolute_difference_as_percent_of_the_mean_size": 485.7, "mean_absolute_difference_in_changes_between_members_as_percent_of_their_mean_size": null}}}]}